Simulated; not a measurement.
{"formula": "Sr4NiRuO8", "space_group": "Cmmm", "property": "magnetic ordering temperature, exchange couplings and magnons", "method": {"name": "r²SCAN linear response, with a classical Monte Carlo", "program": "The DFT code and UppASD 6.0.2"}, "notes": ["These values belong to the calculated collinear order, which may well not be the real one, and another order would have others.", "The spins are turned slightly, with all the electrons free to relax, and the energy is mapped on E = −Σ J e·e over pairs of unit vectors, so a positive J favours parallel spins.", "The response leaves out the U with which the crystal was relaxed.", "The Curie–Weiss temperature is much rougher than an ordering temperature, and can have the wrong sign where couplings compete.", "A coupling's neighbours are the number of such pairs that an atom of its first site has, on average.", "An element's sites are numbered as they come in the structure.", "The remaining notes are on the crystal's structure and ground state.", "r²SCAN+U can choose the wrong magnetic order, or give one to a crystal that really has none."], "caution": "Some of these results are doubtful; see the notes after them.", "structure": {"cell": {"a": 5.511, "b": 12.396, "c": 5.506}, "sites": [["Sr", "4i", 0, 0.3558, 0], ["Sr", "4j", 0, 0.1418, 0.5], ["Ni", "2a", 0, 0, 0], ["Ru", "2c", 0.5, 0, 0.5], ["O", "4i", 0, 0.1565, 0], ["O", "4j", 0, 0.3394, 0.5], ["O", "8o", 0.2535, 0, 0.2527]], "relaxed_in": "r²SCAN+U (U = 2.4 eV on Ni)", "starting_structure": "a calculated one, made by putting other elements into a structure from the Materials Project or the Crystallography Open Database and relaxing it with the learned potential PET-OMat"}, "values": {"curie_temperature_K": 71, "mean_field_temperature_K": 170, "curie_weiss_temperature_K": 73, "model_keeps_the_order": true, "magnon_bandwidth_meV": 165, "mean_spins_with_what_they_induce_μB": {"Ni": 0.92, "Ru": 3.08}, "chief_couplings": [{"pair": "Ni–Ru", "distance_Å": 3.9, "neighbours": 4, "J_meV": 14.3}, {"pair": "Ni–Ru", "distance_Å": 6.78, "neighbours": 4, "J_meV": 0.46}, {"pair": "Ni–Ni", "distance_Å": 5.51, "neighbours": 4, "J_meV": -1.3}, {"pair": "Ni–Ni", "distance_Å": 7.79, "neighbours": 4, "J_meV": -2.9}, {"pair": "Ru–Ru", "distance_Å": 5.51, "neighbours": 4, "J_meV": -2.0}, {"pair": "Ru–Ru", "distance_Å": 7.79, "neighbours": 4, "J_meV": -1.0}]}, "ground_state": {"method": "r²SCAN+U", "program": "dft", "energy_above_hull_meV_per_atom": 0, "magnetic_order": "ferromagnetic", "kind_of_order_is_decided_in_this_method": false}, "notes_on_the_results": {"notes": ["An oxide or a halide without a gap is often a false metal, whose couplings can be far from the real crystal's.", "In this calculation it is a metal. The moments on O2 (0.11 μB) and O3 (0.20 μB) count as induced, and not as spins. Induced moments are by Hirshfeld's partitioning.", "All of one atom's couplings add up to: Ni +42.4, Ru +45.6 meV. The model fades them out between 12 and 24 Å, and each sum is of the faded ones, though the chief couplings are given whole.", "In the model this order is stable against every small turn, so no spiral, canting or other order lies lower.", "Pairs with the small moments of Ni carry 92% of the couplings. Such moments change their size as they turn, which the model leaves out, so the temperatures are rough.", "The magnons are from linear spin-wave theory without anisotropy, and the stiffness D of ħω = Dq² is 40 meV Å², the geometric mean of three principal values that run from 26 to 51. That is an exchange stiffness A of 0.34 pJ/m. But the long waves depend too much on distant couplings for that to be given as a value. The higher magnons would be broadened by the electrons' spin flips.", "The response is on a k-mesh of 648 points, with a smearing of 0.1 eV.", "A metal's distant couplings converge slowly. In our test on 142 metals of up to 16 atoms, by the force theorem, a k-mesh 1.5 times as fine, with the couplings faded out by 36 Å, changed the mean-field temperature by a median 1%. It changed those stiffnesses and magnon speeds that we would give as values by a median 3%, and one in ten by over 14%, and it reversed the order's stability against small turns in 9 of the metals.", "The remaining notes are on the crystal's structure and ground state.", "The magnetic order is undecided, since the lowest states are too close to rank with confidence.", "The crystal comes out as a metal with its U, which suits insulators: a U favours moments, and an order of charges or orbitals that would open a gap can be missed.", "The ground state leaves out spin–orbit coupling, which is strong on Ru, and can change or remove the moments, and with them the order and any gap."]}, "run_times": {"this_property": ["r²SCAN single point (14 atoms, 96 k-points, spin-polarised, light settings): 24 s on 4 vCPUs (AMD EPYC).", "r²SCAN single point with exchange couplings (14 atoms, 648 k-points, spin-polarised): 11 min on 8 vCPUs (Intel Xeon).", "UppASD, classical Heisenberg Monte Carlo temperature scan with the model's ground state and spin waves (2 spins and 626 couplings per cell, supercells of some thousands of spins): 4.1 min on 2 vCPUs (Intel Xeon).", "Together these used 99 vCPU-minutes."]}}